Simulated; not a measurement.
{"property": "hyperfine couplings of a paramagnetic defect, as ESR and ENDOR would see them", "host": "monoclinic HfO₂", "formula": "HfO2", "defect": "Nb on a site of Hf next to an interstitial N", "symbol": "Nb_Hf–N_i", "charge": 1, "spin_S": "1/2", "method": "Every coupling is calculated by DFT, and not measured, in the plane-wave PAW program VASP 6.6.1 (a patched build), with the tensors as in Szász, Hornos, Marsman and Gali (Phys. Rev. B 88, 075202). Each is under its method's name: the screened hybrid HSE06; DD-PBE0, an unscreened hybrid with a share of 1/ε∞ = 0.22 of exact exchange (with ε∞ from r²SCAN in our DFT code); the meta-GGA r²SCAN; or the GGA PBEsol. With less exact exchange a trapped carrier tends to spread further. The cell has 144 sites, on r²SCAN's lattice from our DFT code, with the Γ point alone, a cutoff of 400 eV and the PAW files Hf_sv, N, Nb_sv and O. The starting structure and the spin came from an earlier search over sites, shapes and spins, in r²SCAN and HSE06 in our DFT code. HSE06 relaxed it at that spin, aiming at forces under 0.05 eV/Å. Each method was then made self-consistent at that one structure and spin, from HSE06's orbitals. The contact term includes VASP's perturbative term for the core's polarisation at N, Nb and O, which VASP finds with a GGA's potential in every method. It leaves out the frozen core's polarisation at Hf. No quadrupole coupling is given for Hf, as the field gradient there depends too much on the PAW file or on spin–orbit coupling. The calculation is scalar-relativistic, with no spin–orbit coupling, and so has no g shift and no orbital term. It has no vibrations either. Nuclear spins, moments and abundances are from EasySpin's table, after Stone (IAEA INDC(NDS)-0658 and 0650).", "lab_check": "For transition-metal guests' own nuclei, the method missed its check against 28 measured couplings: HSE06's median error in a coupling's size was 39%, with 8 within 30%. DD-PBE0's was 39%, r²SCAN's 51% and PBEsol's 48%. Even the 16 d³ and d⁵ ions of V to Fe, which have little orbital moment, were all too small in size in HSE06, by 30 to 57%. The 5 d⁷ and d⁸ ions of Co, Ni and Cu, whose orbital term is left out, were all too large, by 15 to 216%. For nuclei other than transition-metal guests' own, the method passed its check against 73 measured couplings of 45 centres: HSE06's median error in a coupling's size was 7%, with 65 within 30%. DD-PBE0's was 7%, r²SCAN's 10% and PBEsol's 19%. HSE06's median error in 16 measured quadrupole couplings' sizes was 8%, and 58 of 71 centres had the point group of their source's model. Signs weren't checked, and many of the measured values were read from abstracts or from others' tables. Another 8 measured centres have no finished calculation.", "known_error": "In tests in HSE06 on a few centres, the largest coupling of the atom with the most spin changed by up to 7% in a cell twice as large (5 centres, in SiC, AlN, Si₃N₄ and HfO₂), by up to 3% with a higher cutoff and finer grids (9 centres), and by under 1% when relaxed further (10). In the first two of those tests, weaker couplings changed by up to 11% and 6%. All of those were at the Γ point. For five more centres in smaller cells of InGaZnO₄, In₂O₃ and ZnO, three of them at a mean-value point, the higher cutoff and finer grids changed none by over 4%. In narrower gaps the spin reaches further, and the errors are larger: for Se⁺ in Si, in PBEsol, 512 sites on a mesh changed the nearest Si's coupling by about 20%, and a weaker one by over a factor of two. Each PAW file was tested on a few small radicals or free ions, against all-electron X2C in PySCF in the same functional, with the coupling's operator by our own code. Each isotope below has VASP's error in a for the worst test with s-like spin, and for the worst with pure p or d spin, whose a comes from polarisation alone, where there was such a test. Those errors are percentages of the all-electron HSE06 value, and a positive one lies on the side away from zero. With p or d spin, much of r²SCAN's and PBEsol's difference from HSE06 in a is this error in the core's treatment, so b and the atoms' spins compare the functionals more fairly. The field gradients weren't tested in that way. Quadrupole couplings of B, Zn, Ga, Ge and In may be somewhat off. Searching 61 defects again, with three times the random moves, found a lower state at 7 of their 183 stable charges (4%).", "definitions": "Couplings are for H = S·A·I, with the state's whole spin S, and include the sign of the isotope's magnetic moment. The isotropic part a is the contact term. The axial part b is half of the dipolar principal value of largest size, so an axial tensor has a + 2b along its axis and a − b across it. At g = 2, 28.0 MHz splits a line by 1 mT. Vzz is the electric field gradient's principal value of largest size, and η is |Vxx − Vyy|/|Vzz|. In the methods other than HSE06, b and Vzz are from the principal values whose axes lie nearest to HSE06's. An atom's spin is the net spin, in electrons, of all the space that is nearer to it than to any other atom, so a vacancy's is shared among its neighbours. The parts by angular momentum are those within its PAW sphere, which misses much of a diffuse orbital and can take in some of a neighbour's. Places are in Å from the defect's middle. They and the axes are in the Cartesian frame of the primitive cell below. A small v is a vacancy.", "notes": ["In the search this charge was never the lowest, at any Fermi level in the gap, so it would be seen only out of equilibrium, as after light or irradiation."], "structure_in_HSE06": {"in_words": "One O lies between the sites, with 1 N at 1.33 Å, 1 Nb at 2.03 Å, 6 O at 2.36 to 2.82 Å and 3 Hf at 2.52 to 2.90 Å. One Nb lies on a 7-fold site of Hf, with 7 O at 1.98 to 2.29 Å and 1 N at 2.09 Å. One N lies on a 3-fold site of O, with 1 O at 1.33 Å, 1 Nb at 2.09 Å and 2 Hf at 2.21 to 2.46 Å.", "atoms_as_element_x_y_z_spin": ["O -0.56 -0.17 0.69 0.34", "Nb 0.89 -0.72 -0.62 -0.02", "N -0.32 0.89 -0.07 0.55", "O -0.71 -1.84 -0.97 0.01", "O 1.52 -2.07 0.80 0.00", "O 1.93 -2.13 -1.75 0.00", "O 2.38 0.46 -1.48 0.00", "O 0.15 -0.03 -2.46 0.03", "Hf -2.19 2.09 -0.13 0.00", "O 1.91 0.43 1.08 0.01", "O -0.84 0.23 2.99 0.03", "Hf 0.43 1.61 2.16 0.01", "O -1.28 -2.50 1.76 0.00", "O -1.30 2.64 1.73 0.01", "O -3.16 0.49 1.11 0.00", "Hf -2.44 -0.99 2.52 0.00", "O -0.90 3.49 -0.83 0.00", "O -2.69 0.53 -1.50 0.01"]}, "spin_on_all_atoms_by_element": {"HSE06": {"Hf": 0.01, "N": 0.55, "Nb": -0.03, "O": 0.46}, "DD-PBE0": {"Hf": 0.02, "N": 0.55, "Nb": -0.02, "O": 0.46}, "r²SCAN": {"Hf": 0.02, "N": 0.54, "Nb": -0.02, "O": 0.47}, "PBEsol": {"Hf": 0.03, "N": 0.48, "Nb": -0.01, "O": 0.51}}, "isotopes": {"¹⁷O": {"I": "5/2", "γ/2π_MHz/T": -5.774, "Q_barn": -0.0256, "natural_abundance_percent": 0.038, "tests_on_radicals": {"with s-like spin": {"all_electron_a_in_HSE06_MHz": -275, "VASP's_error_percent": {"HSE06": 3, "r²SCAN": 15, "PBEsol": 6}}, "with pure p spin": {"all_electron_a_in_HSE06_MHz": -58.8, "VASP's_error_percent": {"HSE06": 5, "r²SCAN": 69, "PBEsol": 19}}, "VASP's_error_in_b_in_HSE06_percent": 2}}, "¹⁴N": {"I": "1", "γ/2π_MHz/T": 3.078, "Q_barn": 0.02044, "natural_abundance_percent": 99.632, "tests_on_radicals": {"with s-like spin": {"all_electron_a_in_HSE06_MHz": 127, "VASP's_error_percent": {"HSE06": 2, "r²SCAN": 13, "PBEsol": 5}}, "with pure p spin": {"all_electron_a_in_HSE06_MHz": 26.2, "VASP's_error_percent": {"HSE06": 6, "r²SCAN": 67, "PBEsol": 22}}, "VASP's_error_in_b_in_HSE06_percent": 3}}, "⁹³Nb": {"I": "9/2", "γ/2π_MHz/T": 10.452, "Q_barn": -0.32, "natural_abundance_percent": 100.0, "tests_on_radicals": {"with pure d spin": {"all_electron_a_in_HSE06_MHz": -672, "VASP's_error_percent": {"HSE06": -18, "r²SCAN": -32, "PBEsol": -20}}}}, "¹⁷⁷Hf": {"I": "7/2", "γ/2π_MHz/T": 1.728, "Q_barn": 3.37, "natural_abundance_percent": 18.6, "tests_on_radicals": {"with pure d spin": "none", "with s-like spin": {"all_electron_a_in_HSE06_MHz": 511, "VASP's_error_percent": {"HSE06": 10, "r²SCAN": 10, "PBEsol": 12}}, "VASP's_error_in_b_in_HSE06_percent": -7}}}, "about_the_shells": "No symmetry was imposed on the runs. The approximate point group has those of the crystal's operations that keep the nearby atoms within 0.07 Å (0.2 Å in a flexible network, if its bonds match), and the main spins and their couplings within 15%, in HSE06 or on a mesh if one was run. Spins and tensors are averaged over it, since the supercell and its k-point often have less symmetry than the defect. Where they split like nuclei by more than that, the group found is too low. A shell is the nuclei of one element that lie about as far from the defect's middle and whose principal values match within about 5% of the largest, by symmetry or by chance. Its values are their mean, and its place, neighbours and axis are those of one of them. Only the defect's own atoms, those with the most spin and the most strongly coupled are given, and none that lies nearly as close to the defect's image in the next cell. The values are for one frozen structure, whose spin can be gathered on fewer atoms than ESR finds. A real centre that hops or tunnels between like distortions shows their average, and one on another of the host's sites may differ.", "approximate_point_group": "C1", "shells": [{"nucleus": "¹⁷O", "count": 1, "role": "the defect's own", "place_Å": "-0.56 -0.17 0.69", "from_the_nearest_atom_with_the_most_spin_Å": 1.33, "neighbours": "1 N at 1.33 Å, 1 Nb at 2.03 Å and 2 Hf at 2.52 to 2.75 Å", "spin_on_each_atom": {"HSE06": 0.338, "DD-PBE0": 0.337, "r²SCAN": 0.33, "PBEsol": 0.324}, "spin_in_its_sphere_in_HSE06": {"s": 0.006, "p": 0.292}, "isotropic_a_MHz": {"HSE06": -32.3, "DD-PBE0": -29.6, "r²SCAN": -46.9, "PBEsol": -14.1}, "core's_part_of_a_in_HSE06_MHz": 53.1, "axial_b_MHz": {"HSE06": -61.8, "DD-PBE0": -61.5, "r²SCAN": -59.8, "PBEsol": -57.4}, "principal_values_in_HSE06_MHz": [-156, 33.0, 26.0], "axis_of_b_in_HSE06": "0.55 0.38 0.74", "quadrupole_coupling_eQVzz/h_MHz": {"HSE06": -8.29, "DD-PBE0": -8.27, "r²SCAN": -8.4, "PBEsol": -7.84}, "η_in_HSE06": 0.39}, {"nucleus": "¹⁴N", "count": 1, "role": "the defect's own and the one with the most spin in HSE06", "place_Å": "-0.32 0.89 -0.07", "neighbours": "1 O at 1.33 Å, 1 Nb at 2.09 Å and 2 Hf at 2.21 to 2.46 Å", "spin_on_each_atom": {"HSE06": 0.553, "DD-PBE0": 0.547, "r²SCAN": 0.535, "PBEsol": 0.481}, "spin_in_its_sphere_in_HSE06": {"s": 0.013, "p": 0.373}, "isotropic_a_MHz": {"HSE06": 17.8, "DD-PBE0": 16.5, "r²SCAN": 31.6, "PBEsol": 9.85}, "core's_part_of_a_in_HSE06_MHz": -29.9, "axial_b_MHz": {"HSE06": 29.5, "DD-PBE0": 29.2, "r²SCAN": 29.1, "PBEsol": 25.1}, "principal_values_in_HSE06_MHz": [76.9, -13.5, -9.88], "axis_of_b_in_HSE06": "0.57 0.36 0.74", "quadrupole_coupling_eQVzz/h_MHz": {"HSE06": -4.33, "DD-PBE0": -4.32, "r²SCAN": -4.34, "PBEsol": -4.0}, "η_in_HSE06": 0.92}, {"nucleus": "⁹³Nb", "count": 1, "role": "the defect's own", "place_Å": "0.89 -0.72 -0.62", "from_the_nearest_atom_with_the_most_spin_Å": 2.09, "neighbours": "7 O at 1.98 to 2.29 Å and 1 N at 2.09 Å", "spin_on_each_atom": {"HSE06": -0.025, "DD-PBE0": -0.024, "r²SCAN": -0.024, "PBEsol": -0.015}, "spin_in_its_sphere_in_HSE06": {"s": -0.001, "p": -0.001, "d": -0.027}, "isotropic_a_MHz": {"HSE06": -25.8, "DD-PBE0": -25.5, "r²SCAN": -27.9, "PBEsol": -23.8}, "core's_part_of_a_in_HSE06_MHz": 1.42, "axial_b_MHz": {"HSE06": 2.44, "DD-PBE0": 2.35, "r²SCAN": 2.5, "PBEsol": 2.21}, "principal_values_in_HSE06_MHz": [-30.1, -26.5, -21.0], "axis_of_b_in_HSE06": "0.84 0.11 0.53", "quadrupole_coupling_eQVzz/h_MHz": {"HSE06": 67.8, "DD-PBE0": 67.6, "r²SCAN": 63.9, "PBEsol": 65.1}, "η_in_HSE06": 1.0}, {"nucleus": "¹⁷O", "count": 1, "place_Å": "-0.84 0.23 2.99", "from_the_nearest_atom_with_the_most_spin_Å": 3.17, "neighbours": "3 Hf at 2.05 to 2.08 Å and 1 O at 2.36 Å", "spin_on_each_atom": {"HSE06": 0.032, "DD-PBE0": 0.033, "r²SCAN": 0.039, "PBEsol": 0.048}, "spin_in_its_sphere_in_HSE06": {"s": 0.001, "p": 0.029}, "isotropic_a_MHz": {"HSE06": -10.0, "DD-PBE0": -9.91, "r²SCAN": -12.2, "PBEsol": -9.53}, "core's_part_of_a_in_HSE06_MHz": 4.79, "axial_b_MHz": {"HSE06": -5.9, "DD-PBE0": -6.06, "r²SCAN": -7.03, "PBEsol": -8.05}, "principal_values_in_HSE06_MHz": [-21.8, -4.28, -3.98], "axis_of_b_in_HSE06": "-0.38 0.26 0.89", "quadrupole_coupling_eQVzz/h_MHz": {"HSE06": -1.24, "DD-PBE0": -1.21, "r²SCAN": -1.08, "PBEsol": -0.91}, "η_in_HSE06": 0.75}, {"nucleus": "¹⁷O", "count": 1, "place_Å": "0.15 -0.03 -2.46", "from_the_nearest_atom_with_the_most_spin_Å": 2.6, "neighbours": "2 Hf at 2.06 Å and 1 Nb at 2.10 Å", "spin_on_each_atom": {"HSE06": 0.025, "DD-PBE0": 0.026, "r²SCAN": 0.03, "PBEsol": 0.034}, "spin_in_its_sphere_in_HSE06": {"s": 0.001, "p": 0.021}, "isotropic_a_MHz": {"HSE06": -7.66, "DD-PBE0": -7.47, "r²SCAN": -9.08, "PBEsol": -6.36}, "core's_part_of_a_in_HSE06_MHz": 3.59, "axial_b_MHz": {"HSE06": -4.65, "DD-PBE0": -4.72, "r²SCAN": -5.31, "PBEsol": -5.58}, "principal_values_in_HSE06_MHz": [-17.0, -3.1, -2.91], "axis_of_b_in_HSE06": "-0.36 0.40 0.85", "quadrupole_coupling_eQVzz/h_MHz": {"HSE06": -1.63, "DD-PBE0": -1.6, "r²SCAN": -1.47, "PBEsol": -1.35}, "η_in_HSE06": 0.85}, {"nucleus": "¹⁷⁷Hf", "count": 1, "place_Å": "-2.19 2.09 -0.13", "from_the_nearest_atom_with_the_most_spin_Å": 2.21, "neighbours": "6 O at 2.03 to 2.24 Å and 1 N at 2.21 Å", "spin_on_each_atom": {"HSE06": 0.002, "DD-PBE0": 0.002, "r²SCAN": 0.002, "PBEsol": 0.004}, "spin_in_its_sphere_in_HSE06": {"p": 0.001, "d": -0.001}, "isotropic_a_MHz": {"HSE06": 7.47, "DD-PBE0": 7.75, "r²SCAN": 5.7, "PBEsol": 9.31}, "axial_b_MHz": {"HSE06": 1.44, "DD-PBE0": 1.45, "r²SCAN": 1.35, "PBEsol": 1.46}, "principal_values_in_HSE06_MHz": [10.4, 6.31, 5.75], "axis_of_b_in_HSE06": "0.83 -0.53 -0.17"}, {"nucleus": "¹⁷O", "count": 1, "place_Å": "-2.69 0.53 -1.50", "from_the_nearest_atom_with_the_most_spin_Å": 2.79, "neighbours": "4 Hf at 2.13 to 2.29 Å", "spin_on_each_atom": {"HSE06": 0.012, "DD-PBE0": 0.012, "r²SCAN": 0.013, "PBEsol": 0.015}, "spin_in_its_sphere_in_HSE06": {"s": 0.001, "p": 0.009}, "isotropic_a_MHz": {"HSE06": -5.6, "DD-PBE0": -5.56, "r²SCAN": -6.57, "PBEsol": -5.38}, "core's_part_of_a_in_HSE06_MHz": 1.51, "axial_b_MHz": {"HSE06": -2.17, "DD-PBE0": -2.2, "r²SCAN": -2.45, "PBEsol": -2.41}, "principal_values_in_HSE06_MHz": [-9.94, -3.45, -3.4], "axis_of_b_in_HSE06": "0.93 0.13 0.34", "quadrupole_coupling_eQVzz/h_MHz": {"HSE06": -0.81, "DD-PBE0": -0.8, "r²SCAN": -0.78, "PBEsol": -0.77}, "η_in_HSE06": 0.55}, {"nucleus": "¹⁷O", "count": 1, "place_Å": "-0.71 -1.84 -0.97", "from_the_nearest_atom_with_the_most_spin_Å": 2.9, "neighbours": "1 Nb at 1.98 Å and 2 Hf at 2.10 to 2.14 Å", "spin_on_each_atom": {"HSE06": 0.01, "DD-PBE0": 0.011, "r²SCAN": 0.013, "PBEsol": 0.019}, "spin_in_its_sphere_in_HSE06": {"s": 0.001, "p": 0.009}, "isotropic_a_MHz": {"HSE06": -3.89, "DD-PBE0": -3.91, "r²SCAN": -4.68, "PBEsol": -4.05}, "core's_part_of_a_in_HSE06_MHz": 1.52, "axial_b_MHz": {"HSE06": -2.56, "DD-PBE0": -2.63, "r²SCAN": -3.01, "PBEsol": -3.53}, "principal_values_in_HSE06_MHz": [-9.01, -1.87, -0.78], "axis_of_b_in_HSE06": "-0.02 0.45 0.89", "quadrupole_coupling_eQVzz/h_MHz": {"HSE06": -2.33, "DD-PBE0": -2.28, "r²SCAN": -2.14, "PBEsol": -1.86}, "η_in_HSE06": 0.93}], "agreement_between_methods": {"about": "Each is against HSE06. The overlap is 1 − Σ|s − s′|/Σ(|s| + |s′|) over all atoms, and is 1 where their spins are the same. The counts and the mean are over the shells above that have a principal value of 5 MHz or more in HSE06, and the mean is of the changes' sizes, in the principal value whose axis lies nearest to that of HSE06's largest. DD-PBE0 has nearly HSE06's share of exact exchange in this host, so their agreement is little test.", "DD-PBE0": {"overlap_of_the_atoms'_spins": 0.99, "shells_with_the_same_sign_of_a": "8 of 8", "same_strongest_shell": true, "mean_change_in_the_largest_principal_value_percent": 1}, "r²SCAN": {"overlap_of_the_atoms'_spins": 0.97, "shells_with_the_same_sign_of_a": "8 of 8", "same_strongest_shell": true, "mean_change_in_the_largest_principal_value_percent": 15}, "PBEsol": {"overlap_of_the_atoms'_spins": 0.92, "shells_with_the_same_sign_of_a": "8 of 8", "same_strongest_shell": true, "mean_change_in_the_largest_principal_value_percent": 14}}, "host_crystal": {"space_group": "P2_1/c", "primitive_cell_Å": ["5.1136 0.0000 -0.0068", "0.0000 5.1816 0.0000", "-0.8647 0.0000 5.2237"], "supercell_matrix": [[-1, 2, -1], [1, 2, 1], [2, -1, -1]], "nearest_image_Å": 12.4}, "run_times": ["a rough start in PBEsol or PBEsol+U, an HSE06 relaxation, and the couplings in HSE06 and then in the three other methods, in VASP (145 atoms): 11,248 s on 16 vCPUs (AMD EPYC)."]}